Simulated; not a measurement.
{"formula": "PmPo", "space_group": "Fm-3m", "property": "plasma frequency and Fermi velocity", "method": {"name": "r²SCAN+rVV10", "program": "Our DFT code and BoltzTraP2 26.3.1", "known_error": "In our tests on 28 metals, its plasma frequencies missed the measured ones by 13% in the median and were mostly too high, most of all in the magnets Fe and FeSn, at 1.7 and 2.6 times the measured."}, "notes": ["BoltzTraP2 interpolated the bands from 256 irreducible k-points. The sums over the Fermi surface are at 300 K, without spin–orbit coupling. The plasma frequency is Drude's, unscreened. All electrons are taken to have one mean free path λ, which isn't calculated. Correlations that make electrons heavier are left out.", "The remaining notes are on the crystal's structure and ground state.", "A real form can lie above another if it is made at high pressure or temperature. DFT can also misrank two forms, as r²SCAN puts rutile above anatase, and hcp Co above bcc.", "Nearly all the compounds of Po from which the hull is built are copies of like elements' compounds, so a missing competing phase is likelier than usual.", "Pm is calculated as trivalent, with its 4f electrons held in the core, so their moment and levels are left out. Its PAW file is pslibrary's, regenerated with an added f projector that was set by agreement with VASP.", "The ground state's values with spin–orbit coupling are our DFT code's without it, plus the changes that VASP finds in r²SCAN, since our DFT code can't add it with our PAW files that hold 4f electrons in the core."], "structure": {"cell": {"a": 6.435}, "sites": [["Pm", "4a", 0, 0, 0], ["Po", "4b", 0.5, 0.5, 0.5]], "relaxed_in": "r²SCAN+rVV10", "starting_structure": "a measured one from the Crystallography Open Database"}, "values": {"plasma_frequency_eV": 5.42, "rms_fermi_velocity_1e5_m_per_s": 7.65, "resistivity_times_mean_free_path_1e-16_ohm_m2": 13.3}, "ground_state": {"method": "r²SCAN+rVV10", "program": "our DFT code", "energy_above_hull_meV_per_atom": 36, "magnetic_order_without_4f_moments": "none"}, "notes_on_the_results": {"notes": ["On their own k-mesh, these sums have 0.64 states per eV and atom at the Fermi level.", "The remaining notes are on the crystal's structure and ground state.", "The crystal lies 36 meV per atom above another structure of this formula, one built by analogy with a form of GdTe, in space group P-6m2."]}, "run_times": {"this_property": ["Our DFT code, r²SCAN+rVV10 single point with band energies, 5 runs (2 atoms, 9×9×9 k-mesh): from 5 s (bands at 47 k-points) to 10 s (bands at 256 k-points) on 4 vCPUs (AMD EPYC), summing to 38 s.", "BoltzTraP2, band interpolation and Boltzmann transport, 3 runs (2 atoms, 5 bands): from 9 s (120 irreducible k-points) to 11 s (47 irreducible k-points) on 4 vCPUs (Intel Xeon), summing to 30 s.", "Together these used 4.5 vCPU-minutes."]}}